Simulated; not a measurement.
{"formula": "Ba6RhPd", "space_group": "P-31c", "property": "orbital make-up of the electronic states", "method": {"name": "r²SCAN, with Löwdin's projections of the states", "program": "our DFT code", "known_error": "In our tests on 61 crystals, our DFT code and VASP agreed within 0.05 eV on a centre and 1 point on a share nine times in ten, but another choice of orbitals often changes a share by 10 to 60% of itself, and typically moves a centre by 0.1 eV, or by 0.3 for an early metal's d and 0.7 for a metal's p."}, "notes": ["Our DFT code projects the states on free atoms' orbitals, made orthogonal by Löwdin's method, and our own script averages over energy, so counts and shares are approximate.", "A shell's centre is the mean energy of the middle 80% of its filled states, over all its element's atoms, and its marks are the means around their 10% and 90% points. Its count includes its share of the bonds, so a formally empty shell has one too.", "Energies are from the Fermi level, and states are counted down to −12 eV, or −17 for Ba 5p. A shell may have gaps between its marks, so its centre is a mean and needn't be a level. Weight in a distant band can pull a mark far out, and the centre too.", "Densities of states are of both spins, and are converged to about 5%, except beside narrow peaks and in dips. Those at the Fermi level are averaged over about 0.1 eV, so beside a steep edge they take in its tail.", "The rest of the states lies in shells that aren't named, such as most elements' outer s, or in no orbital, as between the atoms. Most metals' empty p shells aren't projected on, so their neighbours' counts and shares take in part of that weight.", "The empty d shell of Ba is projected on for the shares, and not for the counts.", "The d shell of Ba is wide enough to take in part of the neighbours' states, so its weight at the Fermi level can be too high.", "These states are calculated without spin–orbit coupling, which would split Ba 5p.", "The remaining notes are on the crystal's structure and ground state.", "r²SCAN can give a metal moments that are too large, or that the real one lacks, and can choose the wrong order."], "caution": "The crystal's structure or ground state is in some doubt; see the notes after the results.", "values": {"filled_shells": {"Ba 5p": {"electrons_per_atom": 6.0, "centre_eV": -14.31, "lower_mark_eV": -14.5, "upper_mark_eV": -14.1}, "Rh 4d": {"electrons_per_atom": 9.1, "centre_eV": -1.83, "lower_mark_eV": -2.0, "upper_mark_eV": -1.5}, "Pd 4d": {"electrons_per_atom": 9.7, "centre_eV": -2.82, "lower_mark_eV": -2.9, "upper_mark_eV": -2.7}}, "states_at_the_fermi_level_per_eV_per_atom": 0.66, "mean_states_per_eV_per_atom_in_ranges_from_the_fermi_level": {"−1.5 to 0 eV": 0.7, "−0.3 to 0 eV": 0.7, "0 to 0.3 eV": 0.78, "0 to 1.5 eV": 1.42}, "shares_at_the_fermi_level_percent": {"Ba 5d": 71, "Rh 4d": 2, "Pd 4d": 1, "the rest": 26}, "states_at_the_fermi_level_per_eV_per_atom_of_its_element": {"Ba 5d": 0.62, "Rh 4d": 0.11, "Pd 4d": 0.04}}, "structure": {"cell": {"a": 7.767, "c": 14.923}, "sites": [["Ba", "12i", 0.0094, 0.3259, 0.1218], ["Rh", "2b", 0, 0, 0], ["Pd", "2c", "1/3", "2/3", 0.25]], "relaxed_in": "r²SCAN", "starting_structure": "a calculated one from the Alexandria database"}, "ground_state": {"method": "r²SCAN", "program": "our DFT code", "energy_above_hull_meV_per_atom": 20, "magnetic_order": "ferromagnetic", "kind_of_order_is_decided_in_this_method": false}, "notes_on_the_results": {"notes": ["Within 1.5 eV of the Fermi level the density of states, per eV and atom and averaged over about 0.1 eV, is highest (2.44) at +1.35 eV. Within 1.5 eV of the Fermi level it is lowest (0.38) at −1.20 eV.", "The remaining notes are on the crystal's structure and ground state.", "Another structure of this formula, one from OQMD in space group C2/m, lies 14 meV per atom below the crystal.", "The magnetic order is undecided, since the lowest states are too close to rank with confidence."]}, "run_times": {"this_property": ["Our DFT code, r²SCAN single point with density of states, 4 runs (16 atoms, 108 k-points, 500-point k-mesh for the density of states, spin-polarised): 3.5 to 12 min each on 16 vCPUs, summing to 33 min.", "Of these, the runs added for the analysis of the shells (methods run: r²SCAN) used 4.1 vCPU-hours.", "Of these, the runs added for the analysis of the Fermi level (methods run: r²SCAN) used 4.6 vCPU-hours.", "A calculation may also rest on runs that weren't added for it."]}}